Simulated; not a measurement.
{"formula": "YRhAgIn", "space_group": "F-43m", "property": "relaxed structure and formation energy", "method": {"name": "r²SCAN", "program": "dft", "known_error": "On alloys and other crystals with few anions or none in our tests, it missed measured formation enthalpies by 0.05 eV per atom and volumes by 1.5% on average. Its competing phases and elements may have used any of our builds. Put on one zero, their energies agreed within 0.13 meV per atom in nine of ten, but about one magnetic run in fifty ended in another state."}, "notes": ["A learned potential took the relaxation's first steps, and DFT finished it. No distortion of lower symmetry was looked for, except any that an order of spins or orbitals brings, so the crystal may be unstable against one.", "The hull is built from a list of measured and predicted phases of these elements, in the same method. Most of those were relaxed by a learned potential and then loosely by DFT, which in a few left the potential's cell as it was.", "In our tests the cohesive energies of 22 transition metals missed by 0.4 eV per atom on average, and a compound carries its elements' errors in proportion.", "The states at the Fermi level are averaged over about 0.1 eV.", "The formation energy is relative to hcp Y (ferromagnetic in r²SCAN, unlike the real metal; the moments lower that metal by about 40 meV per Y atom), fcc Rh, fcc Ag and tetragonal In.", "Our list of phases has no other structure of this formula, so none was compared."], "structure": {"cell": {"a": 6.787}, "sites": [["Y", "4a", 0, 0, 0], ["Rh", "4c", 0.25, 0.25, 0.25], ["Ag", "4d", 0.75, 0.75, 0.75], ["In", "4b", 0.5, 0.5, 0.5]], "relaxed_in": "r²SCAN", "before_relaxation": {"source": "a calculated one from the Alexandria database", "space_group": "F-43m", "cell": {"a": 6.839}, "sites": [["Y", "4a", 0, 0, 0], ["Rh", "4c", 0.25, 0.25, 0.25], ["Ag", "4d", 0.75, 0.75, 0.75], ["In", "4b", 0.5, 0.5, 0.5]]}}, "values": {"formation_energy_eV_per_atom": -0.519, "energy_above_hull_meV_per_atom": 111, "cohesive_energy_eV_per_atom": 4.23, "band_gap_eV": 0.0, "states_at_fermi_level_per_eV_per_atom": 0.56, "unenhanced_sommerfeld_coefficient_mJ_per_K2_per_mol_of_atoms": 1.33, "density_g_per_cm3": 8.81, "volume_Å3_per_atom": 19.54, "magnetic_order": "none", "dimensions_of_bonding": 3, "is_polar": false, "nearest_neighbours_Å": {"Rh–In": 2.94, "Y–Ag": 2.94, "Y–Rh": 2.94}, "neighbours": {"Y": "4 Rh at 2.94 Å, 4 Ag at 2.94 Å and 6 In at 3.39 Å", "Rh": "4 Y at 2.94 Å, 4 In at 2.94 Å and 6 Ag at 3.39 Å", "Ag": "4 Y at 2.94 Å, 4 In at 2.94 Å and 6 Rh at 3.39 Å", "In": "4 Rh at 2.94 Å, 4 Ag at 2.94 Å and 6 Y at 3.39 Å"}, "lowest_mixture_of_other_formulas": [{"formula": "YRhIn", "space_group": "Pnma", "share_of_atoms": 0.75, "formation_energy_eV_per_atom": -0.839, "structure_is_by_analogy": true}, {"formula": "Ag", "share_of_atoms": 0.25}], "energy_above_that_mixture_meV_per_atom": 111}, "notes_on_the_results": {"notes": ["No lower state came from starting with parallel or opposed spins."]}, "run_times": {"relaxation_and_ground_state": ["The learned potential PET-MAD, first guess at the structure, which DFT may not use (4 atoms): 17 s on 4 vCPUs (AMD EPYC).", "r²SCAN single point, 8 runs: from 4 s (4 atoms, 432 k-points, light settings) to 13 s (8 atoms, 256 k-points, spin-polarised, light settings) on 4 vCPUs, summing to 67 s.", "r²SCAN relaxation, 2 runs (4 atoms, 4 steps): 6 s (8×8×8 k-mesh) and 22 s (14×14×14 k-mesh) on 4 vCPUs (AMD EPYC).", "r²SCAN single point with band energies (4 atoms, 8×8×8 k-mesh, bands at 108 k-points): 12 s on 4 vCPUs (Intel Xeon).", "Together these used 8.3 vCPU-minutes."]}}